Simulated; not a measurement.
{"formula": "TaNb4Pt", "space_group": "P2_1/m", "property": "plasma frequency and Fermi velocity", "method": {"name": "r²SCAN", "program": "The DFT code and BoltzTraP2 26.3.1", "known_error": "In our tests on 28 metals, its plasma frequencies missed the measured ones by 13% in the median and were mostly too high, most of all in the magnets Fe and FeSn, at 1.7 and 2.6 times the measured."}, "notes": ["BoltzTraP2 interpolated the bands from 5536 irreducible k-points. The sums over the Fermi surface are at 300 K, without spin–orbit coupling. The plasma frequency is Drude's, unscreened. All electrons are taken to have one mean free path λ, which isn't calculated. Correlations that make electrons heavier are left out."], "structure": {"cell": {"a": 2.797, "b": 9.334, "c": 7.974, "beta": 90.02}, "sites": [["Ta", "2e", 0.0133, 0.25, 0.4944], ["Nb", "2a", 0, 0, 0], ["Nb", "2e", 0.3344, 0.25, 0.8357], ["Nb", "4f", 0.3343, 0.504, 0.3334], ["Pt", "2e", 0.6716, 0.25, 0.1688]], "relaxed_in": "r²SCAN", "starting_structure": "a calculated one from the Alexandria database"}, "values": {"plasma_frequency_eV": 4.53, "rms_fermi_velocity_1e5_m_per_s": 4.15, "resistivity_times_mean_free_path_1e-16_ohm_m2": 10.8, "lowest_plasma_frequency_eV": 4.23, "highest_plasma_frequency_eV": 4.86, "resistivity_times_mean_free_path_along_best_axis_1e-16_ohm_m2": 9.35, "resistivity_times_mean_free_path_along_worst_axis_1e-16_ohm_m2": 12.1}, "ground_state": {"method": "r²SCAN", "program": "dft", "energy_above_hull_meV_per_atom": 92, "magnetic_order": "none"}, "notes_on_the_results": {"notes": ["The plasma frequency is 4.86 eV at 21° from the normal to the bc plane, 4.46 at 2° from [10−1] and 4.23 along b, with a root mean square of 4.53. On their own k-mesh, these sums have 0.79 states per eV and atom at the Fermi level.", "The resistivity times λ is 9.35 × 10⁻¹⁶ Ω m² at 18° from the normal to the bc plane, 11.4 at 18° from c and 12.1 along b, with a harmonic mean of 10.8."]}, "run_times": {"this_property": ["r²SCAN single point with band energies, 14 runs (12 atoms, 240 k-points): from 14 s (bands at 115 k-points) to 41 s (bands at 1,107 k-points) on 16 vCPUs (AMD EPYC), summing to 6.8 min.", "BoltzTraP2, band interpolation and Boltzmann transport, 4 runs (12 atoms, 11 bands): from 3 s (115 irreducible k-points) to 24 s (2,063 irreducible k-points) on 4 vCPUs (AMD EPYC), summing to 37 s.", "BoltzTraP2, band interpolation and Boltzmann transport (12 atoms, 11 bands, 5,536 irreducible k-points): 69 s on 32 vCPUs (AMD EPYC).", "Together these used 2.5 vCPU-hours."]}}